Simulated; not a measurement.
{"formula": "AgNiO(AsO4)", "space_group": "P-1", "property": "Bader charges", "method": {"name": "r²SCAN+U (U = 2.4 eV on Ni), with Bader's analysis of the density", "program": "our DFT code", "known_error": "In our tests on over 100 crystals, our DFT code's and VASP's mean charges of an element differed by 0.01 e in the median, and by about 0.3 e at most, in perchlorates, where our DFT code's match a calculation with all the electrons."}, "notes": ["Sites are numbered by element in the order of the structure's list, and are given only where an element's atoms differ by 0.05 e or more.", "A Bader charge is not an oxidation state: in a salt it's usually smaller, and in an alloy it also counts how the atoms share the space.", "Our own script averages the atoms' charges, and gives any maximum of the density on a bond between two like atoms of a non-metal or metalloid to those atoms.", "The remaining notes are on the crystal's structure and ground state.", "r²SCAN+U can choose the wrong magnetic order, or give one to a crystal that really has none."], "caution": "The crystal's structure or ground state is in some doubt; see the notes after the results.", "values": {"mean_charges_e": {"Ag": 1.11, "Ni": 1.5, "As": 2.81, "O": -1.08}, "charges_of_unlike_sites_e": {"O1": -1.11, "O2": -1.12, "O3": -0.91, "O4": -1.15, "O5": -1.13}, "mean_basin_volumes_Å3": {"Ag": 16.5, "Ni": 8.0, "As": 7.8, "O": 12.7}}, "structure": {"cell": {"a": 5.02, "b": 6.524, "c": 6.723, "alpha": 109.74, "beta": 99.63, "gamma": 105.07}, "sites": [["Ag", "2i", 0.107, 0.0437, 0.2701], ["Ni", "2i", 0.3383, 0.7519, 0.8725], ["As", "2i", 0.3264, 0.6044, 0.3062], ["O", "2i", 0.0612, 0.3733, 0.3008], ["O", "2i", 0.186, 0.7241, 0.1451], ["O", "2i", 0.2901, 0.0449, 0.9511], ["O", "2i", 0.3946, 0.459, 0.7708], ["O", "2i", 0.4433, 0.7982, 0.5741]], "relaxed_in": "r²SCAN+U (U = 2.4 eV on Ni)", "starting_structure": "a calculated one from the Open Quantum Materials Database"}, "ground_state": {"method": "r²SCAN+U", "program": "our DFT code", "energy_above_hull_meV_per_atom": 120, "magnetic_order": "antiferromagnetic"}, "notes_on_the_results": {"notes": ["The remaining notes are on the crystal's structure and ground state.", "The crystal has moments on Ag, which has no U, and in our tests on such compounds the gap in r²SCAN+U was typically a third of HSE06's."]}, "run_times": {"this_property": ["Our DFT code, r²SCAN+U single point with Bader charges (32 atoms, 120 k-points, spin-polarised): 1.9 min on 16 vCPUs (AMD EPYC)."]}}